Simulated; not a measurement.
{"formula": "Y3Se2", "space_group": "P-3m1", "property": "orbital make-up of the electronic states", "method": {"name": "r²SCAN+rVV10, with Löwdin's projections of the states", "program": "our DFT code", "known_error": "In our tests on 61 crystals, our DFT code and VASP agreed within 0.05 eV on a centre and 1 point on a share nine times in ten, but another choice of orbitals often changes a share by 10 to 60% of itself, and typically moves a centre by 0.1 eV, or by 0.3 for an early metal's d and 0.7 for a metal's p."}, "notes": ["Our DFT code projects the states on free atoms' orbitals, made orthogonal by Löwdin's method, and our own script averages over energy, so counts and shares are approximate.", "A shell's centre is the mean energy of the middle 80% of its filled states, over all its element's atoms, and its marks are the means around their 10% and 90% points. Its count includes its share of the bonds, so a formally empty shell has one too.", "Energies are from the Fermi level, and states are counted down to −17 eV. A shell may have gaps between its marks, so its centre is a mean and needn't be a level. Weight in a distant band can pull a mark far out, and the centre too.", "Densities of states are of both spins, and are converged to about 5%, except beside narrow peaks and in dips. Those at the Fermi level are averaged over about 0.1 eV, so beside a steep edge they take in its tail.", "The rest of the states lies in shells that aren't named, such as most elements' outer s, or in no orbital, as between the atoms. Most metals' empty p shells aren't projected on, so their neighbours' counts and shares take in part of that weight.", "The d shell of Y is wide enough to take in part of the neighbours' states, so its weight in the filled states and at the Fermi level can be too high.", "These states are calculated without spin–orbit coupling, which would split Se 4p."], "caution": "The crystal's structure or ground state is in some doubt; see the notes after the results.", "values": {"filled_shells": {"Y 4d": {"electrons_per_atom": 2.1, "centre_eV": -2.67, "lower_mark_eV": null, "upper_mark_eV": -0.3}, "Se 4p": {"electrons_per_atom": 4.6, "centre_eV": -5.11, "lower_mark_eV": -6.2, "upper_mark_eV": -4.0}}, "states_at_the_fermi_level_per_eV_per_atom": 0.6, "mean_states_per_eV_per_atom_in_ranges_from_the_fermi_level": {"−1.5 to 0 eV": 0.5, "−0.3 to 0 eV": 0.41, "0 to 0.3 eV": 0.8, "0 to 1.5 eV": 0.81}, "shares_at_the_fermi_level_percent": {"Y 4d": 85, "Se 4p": 5, "the rest": 10}, "states_at_the_fermi_level_per_eV_per_atom_of_its_element": {"Y 4d": 0.84, "Se 4p": 0.078}}, "structure": {"cell": {"a": 3.906, "c": 9.922}, "sites": [["Y", "1a", 0, 0, 0], ["Y", "2d", "1/3", "2/3", 0.3579], ["Se", "2d", "1/3", "2/3", 0.8252]], "relaxed_in": "r²SCAN+rVV10", "starting_structure": "a calculated one from the Alexandria database"}, "ground_state": {"method": "r²SCAN+rVV10", "program": "our DFT code", "energy_above_hull_meV_per_atom": 39, "magnetic_order": "ferromagnetic", "kind_of_order_is_decided_in_this_method": false}, "notes_on_the_results": {"notes": ["Part of Y 4d lies far down, among the s bands, which pull its lower mark down to −8.7 eV, so that isn't given as a value.", "Within 1.5 eV of the Fermi level the density of states, per eV and atom and averaged over about 0.1 eV, is highest (1.19) at +1.25 eV. Within 1.5 eV of the Fermi level it is lowest (0.35) at −1.35 eV.", "The remaining notes are on the crystal's structure and ground state.", "The crystal lies 39 meV per atom above another structure of this formula, one from Alexandria in space group R-3m.", "The magnetic order is undecided, since the lowest states are too close to rank with confidence. DFT often gives a metal weak moments that the real one lacks, so this one's may not be real."]}, "run_times": {"this_property": ["Our DFT code, r²SCAN+rVV10 single point with density of states, 2 runs (5 atoms, 484 k-points, 2,527-point k-mesh for the density of states, spin-polarised): 23 to 26 s each on 16 vCPUs (AMD EPYC)."]}}